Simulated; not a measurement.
{"formula": "ScCrNbO6", "space_group": "P-31c", "property": "magnetocrystalline anisotropy and orbital moments", "method": {"name": "r²SCAN with spin–orbit coupling, in the projected form, by second variation", "program": "dft", "known_error": "Our tests hardly cover such a crystal, and so don't give its error. r²SCAN has no unique form for spins that can tilt. On 60 random magnets with small cells, in the DFT code but with older PAW data and coarser k-meshes, the spin–orbit part in its multicollinear form, which we trust less, differed from the projected form's by a median of 21%, and had the other sign for 6. In the projected form, second variation came within 10% of self-consistent runs for 56 of the 58 of those that had both."}, "notes": ["The anisotropy is for 0 K, and includes the dipolar energy. We haven't tested the orbital moments against measurements.", "The remaining notes are on the crystal's structure and ground state.", "r²SCAN+U can choose the wrong magnetic order, or give one to a crystal that really has none."], "caution": "Some of these results are doubtful; see the notes after them.", "structure": {"cell": {"a": 5.031, "c": 9.1}, "sites": [["Sc", "2b", 0, 0, 0], ["Cr", "2c", "1/3", "2/3", 0.25], ["Nb", "2d", "2/3", "1/3", 0.25], ["O", "12i", 0.0105, 0.3538, 0.1343]], "relaxed_in": "r²SCAN+U (U = 1 eV on Cr)", "starting_structure": "a calculated one from the Alexandria database"}, "values": {"anisotropy_constant_MJ_per_m3": -0.38, "anisotropy_energy_meV_per_magnetic_atom": -0.24, "easy_plane_at_right_angles_to": "c", "direction_is_clear_of_the_known_error": null, "field_that_turns_it_out_of_the_plane_T": 4.1, "spin_magnetisation_T": 0.23, "orbital_moments_μB": {"spins along c": {"Cr": -0.019}, "spins along [1 −1 0]": {"Cr": -0.037}}}, "ground_state": {"method": "r²SCAN+U", "program": "dft", "energy_above_hull_meV_per_atom": 104, "magnetic_order": "ferromagnetic"}, "notes_on_the_results": {"notes": ["These values may be far off, even in sign, since it is an insulator whose Cr has 2 of one spin's d orbitals, and none of the other's, over 80% full.", "Spin–orbit coupling is added to the collinear state by second variation. In r²SCAN the spin moments within atomic spheres are Cr 1.68 μB. This calculation leaves out the U, so its moments and gap differ from the ground state's. Without spin–orbit coupling, and on a rough k-mesh, the gap is about 0.2 eV.", "The spins come out lying in the plane at right angles to c. Along c they cost 0.236 meV per magnetic atom more, so K = −0.380 MJ/m³, to within about 0.001 from the k-points and their smearing. In our tests on insulators semilocal functionals have missed by as much as this K, so which direction is easiest is in some doubt.", "In meV per magnetic atom, the energy along [1 −1 0] less that along c is made of −0.234 from spin–orbit coupling in second variation and −0.002 from the dipolar fields between the atoms (without a sample's shape). Half the change in each element's spin–orbit energy is Sc +0.000, Cr −0.233, Nb +0.022, O −0.022. That splits what two elements cause together equally between them, and would add up to the first part if second order were exact.", "Orbital moments are means over a site's atoms, projected on orthogonalised (Löwdin) atomic orbitals, in second variation, and positive where parallel to the atom's spin.", "As a magnet it has no easy axis, and so no magnetic hardness.", "The dipolar part is summed over the spin density of the run without spin–orbit coupling. It leaves out each atom's field on itself, taking an atom to be all the points that lie nearest to it. With touching spheres as the atoms, it would be −0.004 meV per magnetic atom, in place of −0.002.", "In its projected form, r²SCAN sees the spin density only along the direction that is being tested, so a tilt of the spins away from that direction has no exchange field.", "The finest k-mesh has 600 points, with a smearing of 0.05 eV. The directions are compared by their free energies at that smearing. The PAW data and the cutoff, of 594 eV, are the defaults of the DFT code.", "The remaining notes are on the crystal's structure and ground state.", "In our tests on oxides of tetravalent or pentavalent Cr, so narrow a gap in r²SCAN with a U was typically a quarter of HSE06's. So it may be several times too narrow, though the only one that we could set against measurement was too wide."]}, "run_times": {"this_property": ["r²SCAN single point (18 atoms, 75 k-points, spin-polarised): 23 s on 4 vCPUs (Intel Xeon).", "NumPy and SciPy, dipolar sum over the spin density: 18 s on 4 vCPUs (Intel Xeon).", "r²SCAN single point with force-theorem magnetic anisotropy, continued from the converged state (18 atoms, 75 k-points, 600-point k-mesh for the non-self-consistent bands, spin-polarised): 2.5 min on 4 vCPUs (Intel Xeon).", "Together these used 13 vCPU-minutes."]}}